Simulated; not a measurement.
{"formula": "Ti5Ge", "space_group": "Cmmm", "property": "surface energy and work function", "of": {"face": "(0 1 0)", "terminations": ["TiGe, with Ti at 2.13 Å beneath it as cut", "Ti, with Ti at 0.08 Å and Ti at 2.25 Å beneath it as cut"]}, "method": {"name": "r²SCAN on a slab", "program": "dft", "known_error": "In our r²SCAN tests on four faces of Fe and Ni, work functions were 0.25 to 1.0 eV too low, and Fe's mean surface energy matched measurement; other magnets' are untested."}, "notes": ["The slab was started in the crystal's magnetic order, and no other was tried at the face.", "The surface stress is rough: in our test on one face of a metal, it went from 0.8 to 1.9 N/m with the mesh and the thickness.", "The moments are sizes, for each element's outermost atoms, however deep those lie. Each is within a sphere whose radius is about 0.4 of its atom's shortest bond, so a change in that bond at the face changes the value by that alone.", "The cut breaks 26.5 Ti–Ge (2.87 to 2.96 Å) and 26.5 Ti–Ti (2.90 to 2.93 Å) bonds per nm², for the two new faces together.", "The slab's two sides differ, so its energy and stress are their means, and any pair of numbers is in the order of the terminations.", "The slab is bare and stoichiometric. A learned potential (PET-OMat) chose its cut and starting positions, from which r²SCAN relaxed it, with its middle held. A reconstruction may have been missed, and no other thickness was tried."], "caution": "The crystal's structure or ground state is in some doubt; see the notes after the results.", "values": {"mean_surface_energy_J_per_m2": 1.57, "work_function_eV": [3.75, 4.06], "mean_tensile_surface_stress_averaged_over_directions_N_per_m": 1.2, "outer_atoms_move_out_from_slab_middle_A": [{"Ti": 0.09, "Ge": -0.11}, {"Ti": -0.14}], "moment_within_spheres_of_topmost_atoms_μB": [{"Ti": 0.79}, {"Ti": 0.75}], "their_moment_within_spheres_in_the_crystal_μB": [{"Ti": 0.0}, {"Ti": 0.41}]}, "structure": {"cell": {"a": 3.934, "b": 13.188, "c": 3.83}, "sites": [["Ti", "2a", 0, 0, 0], ["Ti", "4i", 0, 0.3382, 0], ["Ti", "4j", 0, 0.168, 0.5], ["Ge", "2c", 0.5, 0, 0.5]], "relaxed_in": "r²SCAN", "starting_structure": "a calculated one from the Alexandria database", "slab": {"atoms": 12, "thickness_A": 13.2, "surface_cell": {"a": 3.83, "b": 3.93, "gamma": 90.0}}}, "ground_state": {"method": "r²SCAN", "program": "dft", "energy_above_hull_meV_per_atom": 67, "magnetic_order": "antiferromagnetic"}, "notes_on_the_results": {"notes": ["The remaining notes are on the crystal's structure and ground state.", "Only some starts reach its moments, and DFT often gives such a metal moments that the real one lacks, so this one's may not be real."]}, "run_times": {"this_property": ["The learned potential PET-OMat, first guess at the structure, which DFT may not use (6 atoms): 8 s on 4 vCPUs (Intel Xeon).", "The learned potential PET-OMat, screening and relaxations of candidate slabs, 3 runs (at most 96 atoms): from 38 s (1 face) to 2.3 min (13 faces) on 16 vCPUs, summing to 3.6 min.", "r²SCAN relaxation in a fixed cell (12 atoms, 100 k-points, spin-polarised, cell with vacuum, 4 steps): 3.8 min on 4 vCPUs (Intel Xeon Platinum 8375C).", "r²SCAN relaxation in a fixed cell, 3 runs (spin-polarised, cell with vacuum): from 1.9 min (18 atoms, 60 k-points, 7 steps) to 3.8 min (36 atoms, 25 k-points, 7 steps) on 16 vCPUs (AMD EPYC), summing to 8.5 min.", "r²SCAN single point, 3 runs (spin-polarised): from 96 s (6 atoms, 2,100 k-points) to 6.3 min (12 atoms, 210 k-points, cell with vacuum) on 4 vCPUs, summing to 9.9 min.", "r²SCAN single point, 5 runs (spin-polarised): from 52 s (6 atoms, 2,160 k-points) to 4.2 min (36 atoms, 64 k-points, cell with vacuum) on 16 vCPUs (AMD EPYC), summing to 12 min.", "Together these used 7.2 vCPU-hours.", "These runs were for 4 cuts of its faces together."]}}